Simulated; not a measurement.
{"formula": "Ca3Au3Sn2", "space_group": "Cmcm", "property": "relaxed structure and formation energy", "method": {"name": "r²SCAN", "program": "our DFT code", "known_error": "On alloys and other crystals with few anions or none in our tests, it missed measured formation enthalpies by 0.05 eV per atom and volumes by 1.5% on average. Its competing phases and elements may have used any of our builds. Put on one zero, their energies agreed within 0.13 meV per atom in nine of ten, but about one magnetic run in fifty ended in another state."}, "notes": ["A learned potential took the relaxation's first steps, and DFT finished it. No distortion of lower symmetry was looked for, except any that an order of spins or orbitals brings, so the crystal may be unstable against one.", "The values with spin–orbit coupling rest on a further run, with no atom moved. All the others leave it out. In our tests on six compounds, our DFT code and VASP differed by 0.01 eV per atom on average in the coupling's effect on the formation energy.", "The hull is built from a list of measured and predicted phases of these elements, in the same method. Most of those were relaxed by a learned potential and then loosely by DFT, which in a few left the potential's cell as it was.", "In our tests the cohesive energies of 22 transition metals missed by 0.4 eV per atom on average, and a compound carries its elements' errors in proportion.", "The states at the Fermi level are averaged over about 0.1 eV.", "A label such as Ca1 counts that element's sites, in the structure's order.", "The formation energy is relative to fcc Ca, fcc Au and grey Sn.", "Our list of phases has no other structure of this formula, so none was compared.", "r²SCAN puts grey tin, the reference for Sn, about 0.1 eV per atom too far below white tin, the metal (against the real difference in Mehl et al., arXiv:2010.07168). So a metal's formation energy can be about 0.1 eV too high for each Sn atom, as our fit to measured intermetallics also finds, with a wide scatter. That changes its energy above the hull only where elemental Sn is a competing phase."], "values": {"formation_energy_eV_per_atom": -0.728, "energy_above_hull_meV_per_atom": 91, "cohesive_energy_eV_per_atom": 3.61, "band_gap_eV": 0.0, "states_at_fermi_level_per_eV_per_atom": 0.55, "unenhanced_sommerfeld_coefficient_mJ_per_K2_per_mol_of_atoms": 1.29, "density_g_per_cm3": 7.93, "volume_Å3_per_atom": 24.83, "magnetic_order": "none", "formation_energy_with_spin_orbit_eV_per_atom": -0.742, "band_gap_with_spin_orbit_eV": 0.0, "states_at_fermi_level_with_spin_orbit_per_eV_per_atom": 0.55, "dimensions_of_bonding": 3, "is_polar": false, "nearest_neighbours_Å": {"Au–Sn": 2.72, "Ca–Au": 3.15}, "neighbours": {"Ca1": "5 Au (1 at 3.15, 2 at 3.18 and 2 at 3.41 Å), 4 Sn at 3.40 Å and 6 Ca (4 at 3.93 and 2 at 4.01 Å)", "Ca2": "7 Au at 3.23 to 3.67 Å, 4 Sn (2 at 3.29, 1 at 3.32 and 1 at 3.49 Å) and 4 Ca (1 at 3.69, 2 at 3.93 and 1 at 4.01 Å)", "Au1": "2 Sn at 2.76 Å (113° apart) and 7 Ca (1 at 3.15, 4 at 3.28 and 2 at 3.41 Å)", "Au2": "3 Sn (2 at 2.72 and 1 at 2.93 Å), 1 Au at 2.80 Å and 6 Ca at 3.18 to 3.67 Å", "Sn": "4 Au (2 at 2.72, 1 at 2.76 and 1 at 2.93 Å) and 6 Ca at 3.29 to 3.49 Å"}, "shortest_distances_of_other_pairs_Å": {"Sn–Sn": 3.88}, "lowest_mixture_of_other_formulas": [{"formula": "CaAuSn", "space_group": "Pnma", "share_of_atoms": 0.562, "formation_energy_eV_per_atom": -0.802, "structure_is_from": "the Materials Project"}, {"formula": "Ca3Au3Sn", "space_group": "Pnma", "share_of_atoms": 0.438, "formation_energy_eV_per_atom": -0.839, "structure_is_by_analogy": true}], "energy_above_that_mixture_meV_per_atom": 91}, "structure": {"cell": {"a": 4.588, "b": 11.355, "c": 15.249}, "sites": [["Ca", "4c", 0, 0.1256, 0.25], ["Ca", "8f", 0, 0.4217, 0.1061], ["Au", "4c", 0, 0.8482, 0.25], ["Au", "8f", 0, 0.1101, 0.0415], ["Sn", "8f", 0, 0.2862, 0.5991]], "relaxed_in": "r²SCAN", "before_relaxation": {"source": "a calculated one from the Alexandria database", "space_group": "Cmcm", "cell": {"a": 4.631, "b": 11.475, "c": 15.278}, "sites": [["Ca", "4c", 0, 0.1292, 0.25], ["Ca", "8f", 0, 0.4234, 0.1067], ["Au", "4c", 0, 0.8543, 0.25], ["Au", "8f", 0, 0.1091, 0.0427], ["Sn", "8f", 0, 0.284, 0.5991]]}}, "notes_on_the_results": {"notes": ["No lower state came from starting with parallel or opposed spins."]}, "run_times": {"relaxation_and_ground_state": ["The learned potential PET-MAD, first guess at the structure, which DFT may not use (16 atoms): 14 s on 4 vCPUs (Intel Xeon).", "Our DFT code, r²SCAN single point, 2 runs (16 atoms): 42 s (96 k-points, light settings) and 43 s (24 k-points, spin-polarised) on 4 vCPUs (Intel Xeon).", "Our DFT code, r²SCAN single point, 9 runs: from 16 s (16 atoms, 96 k-points, spin-polarised, light settings) to 77 s (32 atoms, 48 k-points, spin-polarised, light settings) on 16 vCPUs, summing to 5.2 min.", "Our DFT code, r²SCAN relaxation, 2 runs (16 atoms): 31 s (288 k-points, 4 steps) and 49 s (120 k-points, 7 steps) on 16 vCPUs (Intel Xeon).", "Our DFT code, r²SCAN single point with band energies (16 atoms, 120 k-points, bands at 112 k-points): 54 s on 16 vCPUs (Intel Xeon).", "Our DFT code, r²SCAN single point with density of states (16 atoms, 54 k-points, 432-point k-mesh for the density of states): 53 s on 16 vCPUs (Intel Xeon).", "Our DFT code, r²SCAN+SOC single point with density of states (16 atoms, 54 k-points, 432-point k-mesh for the density of states): 2.4 min on 16 vCPUs (Intel Xeon).", "Together these used 3.0 vCPU-hours."]}}